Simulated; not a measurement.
{"series": "Metals through monolayer 1H-WSe₂ with two Se vacancies, one in each face and as close as they can be", "what_changes": "the metal", "about": "These values are gathered from the members' own records, and the series may have further members that aren't given here. A pair of members is compared in the methods that have both. The methods disagree on it if two put it in opposite orders, each by more than any stated margin, and it's otherwise too close to tell if one is within that margin. Signs are counted likewise. A percentage is null where the mean size is within the margin. Agreement between methods doesn't show that they're right.", "quantities": [{"quantity": "the barrier for one neutral atom to pass through, from where it lands on the upper face (0 where it falls into the opening; a low one can hide a deep trap, as it leaves out the energy to get away), in eV", "methods_and_checks": ["Plane-wave PAW DFT in our DFT code, on a neutral, free-standing sheet. r²SCAN+rVV10 (in TaS₂ and NbS₂, rev-vdW-DF2) relaxed the minima and paths, which the learned potential PET-MAD-S 1.6 proposed, and the other functionals are single points at its structures. The barriers are unchecked, as we found no measured one for a metal's passage through a known opening. Against related measurements, mostly on supported sheets or bulk crystals, r²SCAN+rVV10 missed two of our marks. Taking a top under the free atom's energy plus 0.3 eV as passable, it gave 4 of 5 reported outcomes (3 of them inferred with DFT's help), but not the only one that was blocked, Au at bilayer silica. For K on graphene it gave a binding 46% (0.46 eV) stronger, and a height just over 7% lower, than those on graphite, against marks of 25% and 7%. It met our marks on 6 bond lengths in graphene's holes (1.2% off on average; 4 are EXAFS fits of N-doped carbon powders) and on adatoms' sites and magnetism (5 of 6 right, but not Co's site). The search can miss a lower path or minimum. A second one, with other random starts and twice the effort, moved 5 of 58 random cases' barriers by over 0.1 eV: one down by 0.4 eV (53%), and four up by 8 to 14%. Another learned potential led DFT to a barrier over 0.1 eV lower in 2 of 27 (by 4 to 5%), and to such a deeper minimum in 1 of 28 (by 7% of its binding). Cells about twice as large moved 10 barriers by 0.05 eV on average (1.5% of their mean, but 45% of the smallest), and their binding energies by up to 7%, though the cases that depend most on the k-mesh weren't among them. In 4 cases VASP, on the same structures, differed by up to 0.02 eV in the barrier (at most 8%) and up to 0.13 eV in the binding energy (29% of that one)."], "members": [{"member": "Li", "note": "The path crosses the sheet about 3.7 Å from the defect's middle, and so beside the opening.", "r²SCAN+rVV10": 3.52, "HSE06+rVV10": 3.52, "rev-vdW-DF2": 3.41, "RPBE": 3.47}, {"member": "Na", "r²SCAN+rVV10": 5.03, "HSE06+rVV10": 4.84, "rev-vdW-DF2": 5.02, "RPBE": 5.29}, {"member": "Mg", "r²SCAN+rVV10": 2.63, "HSE06+rVV10": 2.46, "rev-vdW-DF2": 2.67, "RPBE": 2.83}, {"member": "Al", "note": "In r²SCAN+rVV10 the cell's moment is 3 μB at the upper landing and 1 at the top, so the barrier assumes that the spin changes freely on the way.", "r²SCAN+rVV10": 1.93, "HSE06+rVV10": 1.87, "rev-vdW-DF2": 1.84, "RPBE": 1.99}, {"member": "K", "note": "The highest hop stays outside the sheet, on one face, so the crossing itself is easier than the barrier. The top is a crossing of two electronic states, and not a smooth saddle. Other functionals would put that crossing elsewhere, so their single points there are probably too low.", "r²SCAN+rVV10": 6.04, "HSE06+rVV10": 5.49, "rev-vdW-DF2": 6.36, "RPBE": 6.64}, {"member": "Ca", "r²SCAN+rVV10": 4.34, "HSE06+rVV10": 4.07, "rev-vdW-DF2": 4.44, "RPBE": 4.74}, {"member": "Sc", "r²SCAN+rVV10": 2.7, "HSE06+rVV10": 2.43, "rev-vdW-DF2": 2.89, "RPBE": 3.07}, {"member": "Ti", "note": "In r²SCAN+rVV10 the opening holds the atom 2.8 eV more tightly than the perfect sheet does, so getting away costs more than passing.", "r²SCAN+rVV10": 2.35, "HSE06+rVV10": 2.27, "rev-vdW-DF2": 2.37, "RPBE": 2.51}, {"member": "V", "r²SCAN+rVV10": 1.98, "HSE06+rVV10": 2.28, "rev-vdW-DF2": 1.73, "RPBE": 1.97}, {"member": "Cr", "note": "In r²SCAN+rVV10 the cell's moment is 4 μB at the upper landing and 2 at the top, so the barrier assumes that the spin changes freely on the way. The top is a crossing of two electronic states, and not a smooth saddle. Other functionals would put that crossing elsewhere, so their single points there are probably too low.", "r²SCAN+rVV10": 2.42, "HSE06+rVV10": 3.18, "rev-vdW-DF2": 1.62, "RPBE": 2.06}, {"member": "Mn", "note": "In r²SCAN+rVV10 the cell's moment is 3 μB at the upper landing and 1 at the top, so the barrier assumes that the spin changes freely on the way.", "r²SCAN+rVV10": 2.77, "HSE06+rVV10": 3.34, "rev-vdW-DF2": 2.09, "RPBE": 2.48}, {"member": "Fe", "note": "In r²SCAN+rVV10 the cell's moment is 2 μB at the upper landing and 0 at the top, so the barrier assumes that the spin changes freely on the way. In r²SCAN+rVV10 the opening holds the atom 2.1 eV more tightly than the perfect sheet does, so getting away costs more than passing.", "r²SCAN+rVV10": 1.91, "HSE06+rVV10": 2.33, "rev-vdW-DF2": 1.56, "RPBE": 1.84}, {"member": "Co", "r²SCAN+rVV10": 1.48, "HSE06+rVV10": 2.06, "rev-vdW-DF2": 1.29, "RPBE": 1.68}, {"member": "Ni", "r²SCAN+rVV10": 1.93, "HSE06+rVV10": 2.23, "rev-vdW-DF2": 1.93, "RPBE": 2.15}, {"member": "Cu", "r²SCAN+rVV10": 2.35, "HSE06+rVV10": 2.86, "rev-vdW-DF2": 2.45, "RPBE": 2.75}, {"member": "Zn", "note": "In r²SCAN+rVV10 the cell's moment is 2 μB at the upper landing and 0 at the top, so the barrier assumes that the spin changes freely on the way.", "r²SCAN+rVV10": 1.89, "HSE06+rVV10": 1.88, "rev-vdW-DF2": 1.9, "RPBE": 2.11}, {"member": "Ga", "r²SCAN+rVV10": 2.23, "HSE06+rVV10": 2.2, "rev-vdW-DF2": 2.5, "RPBE": 2.68}, {"member": "Nb", "note": "In r²SCAN+rVV10 the opening holds the atom 3.3 eV more tightly than the perfect sheet does, so getting away costs more than passing.", "r²SCAN+rVV10": 2.12, "HSE06+rVV10": 1.97, "rev-vdW-DF2": 2.18, "RPBE": 2.37}, {"member": "Mo", "note": "In r²SCAN+rVV10 the cell's moment is 0 μB at the upper landing and 2 at the top, so the barrier assumes that the spin changes freely on the way. In r²SCAN+rVV10 the opening holds the atom 2.6 eV more tightly than the perfect sheet does, so getting away costs more than passing.", "r²SCAN+rVV10": 1.86, "HSE06+rVV10": 1.72, "rev-vdW-DF2": 2.06, "RPBE": 2.15}, {"member": "Ru", "note": "In r²SCAN+rVV10 the opening holds the atom 2.5 eV more tightly than the perfect sheet does, so getting away costs more than passing.", "r²SCAN+rVV10": 1.85, "HSE06+rVV10": 2.03, "rev-vdW-DF2": 1.69, "RPBE": 2.05}, {"member": "Pd", "r²SCAN+rVV10": 2.96, "HSE06+rVV10": 3.1, "rev-vdW-DF2": 2.93, "RPBE": 3.12}, {"member": "Ag", "r²SCAN+rVV10": 3.2, "HSE06+rVV10": 3.15, "rev-vdW-DF2": 3.21, "RPBE": 3.58}, {"member": "Cd", "r²SCAN+rVV10": 2.77, "HSE06+rVV10": 2.43, "rev-vdW-DF2": 3.19, "RPBE": 3.78}, {"member": "In", "note": "The program couldn't confirm that the top is a first-order saddle.", "r²SCAN+rVV10": 3.19, "HSE06+rVV10": 3.05, "rev-vdW-DF2": 3.26, "RPBE": 3.46}, {"member": "Sn", "r²SCAN+rVV10": 2.95, "HSE06+rVV10": 2.8, "rev-vdW-DF2": 3.08, "RPBE": 3.29}, {"member": "Sb", "r²SCAN+rVV10": 2.57, "HSE06+rVV10": 2.45, "rev-vdW-DF2": 2.68, "RPBE": 2.84}, {"member": "Cs", "r²SCAN+rVV10": 6.36, "HSE06+rVV10": 5.39, "rev-vdW-DF2": 6.77, "RPBE": 7.43}, {"member": "Hf", "note": "In r²SCAN+rVV10 the opening holds the atom 4.0 eV more tightly than the perfect sheet does, so getting away costs more than passing.", "r²SCAN+rVV10": 3.08, "HSE06+rVV10": 3.15, "rev-vdW-DF2": 3.06, "RPBE": 3.28}, {"member": "Ta", "note": "In r²SCAN+rVV10 the opening holds the atom 4.0 eV more tightly than the perfect sheet does, so getting away costs more than passing.", "r²SCAN+rVV10": 2.16, "HSE06+rVV10": 1.98, "rev-vdW-DF2": 2.29, "RPBE": 2.38}, {"member": "W", "note": "In r²SCAN+rVV10 the cell's moment is 0 μB at the upper landing and 2 at the top, so the barrier assumes that the spin changes freely on the way. In r²SCAN+rVV10 the opening holds the atom 3.8 eV more tightly than the perfect sheet does, so getting away costs more than passing.", "r²SCAN+rVV10": 1.85, "HSE06+rVV10": 1.73, "rev-vdW-DF2": 2.06, "RPBE": 2.12}, {"member": "Re", "note": "From above the atom can stop at a height of 1.4 Å, but a way that never rises more than 0.1 eV above that leads on to a minimum that is 0.19 eV lower, in r²SCAN+rVV10 on the coarser k-mesh. So that minimum is taken as the landing.", "r²SCAN+rVV10": 1.33, "HSE06+rVV10": 1.3, "rev-vdW-DF2": 1.28, "RPBE": 1.41}, {"member": "Ir", "note": "In r²SCAN+rVV10 the opening holds the atom 2.9 eV more tightly than the perfect sheet does, so getting away costs more than passing.", "r²SCAN+rVV10": 0.69, "HSE06+rVV10": 0.84, "rev-vdW-DF2": 0.8, "RPBE": 1.08}, {"member": "Pt", "note": "In r²SCAN+rVV10 the cell's moment is 0 μB at the upper landing and 2 at the top, so the barrier assumes that the spin changes freely on the way. In r²SCAN+rVV10 the opening holds the atom 2.9 eV more tightly than the perfect sheet does, so getting away costs more than passing. At the top an electronic state lies 0.10 eV under the one that the band followed. Its energy is given, though the structure isn't that state's own saddle.", "r²SCAN+rVV10": 1.97, "HSE06+rVV10": 2.12, "rev-vdW-DF2": 2.1, "RPBE": 2.33}, {"member": "Au", "r²SCAN+rVV10": 2.31, "HSE06+rVV10": 2.37, "rev-vdW-DF2": 2.34, "RPBE": 2.55}, {"member": "Pb", "r²SCAN+rVV10": 3.57, "HSE06+rVV10": 3.31, "rev-vdW-DF2": 3.62, "RPBE": 3.89}, {"member": "Bi", "r²SCAN+rVV10": 3.0, "HSE06+rVV10": 2.86, "rev-vdW-DF2": 3.05, "RPBE": 3.18}], "agreement": {"margin": 0.1, "all methods": {"on_each_member's_sign": {"agree": 36, "disagree": 0}, "on_each_pair's_order": {"agree": 467, "disagree": 87, "too_close_to_tell": 76}}, "HSE06+rVV10 against r²SCAN+rVV10": {"on_each_member's_sign": {"agree": 36, "disagree": 0}, "on_each_pair's_order": {"agree": 511, "disagree": 30, "too_close_to_tell": 89}, "mean_difference": -0.00639, "mean_absolute_difference_as_percent_of_the_mean_size": 8.8, "mean_absolute_difference_in_changes_between_members_as_percent_of_their_mean_size": 29.1}, "rev-vdW-DF2 against r²SCAN+rVV10": {"on_each_member's_sign": {"agree": 36, "disagree": 0}, "on_each_pair's_order": {"agree": 538, "disagree": 25, "too_close_to_tell": 67}, "mean_difference": 0.0119, "mean_absolute_difference_as_percent_of_the_mean_size": 6.1, "mean_absolute_difference_in_changes_between_members_as_percent_of_their_mean_size": 20.6}, "RPBE against r²SCAN+rVV10": {"on_each_member's_sign": {"agree": 36, "disagree": 0}, "on_each_pair's_order": {"agree": 542, "disagree": 20, "too_close_to_tell": 68}, "mean_difference": 0.257, "mean_absolute_difference_as_percent_of_the_mean_size": 11.1, "mean_absolute_difference_in_changes_between_members_as_percent_of_their_mean_size": 22.5}}}, {"quantity": "the atom's binding energy in the deepest minimum that was found at the opening with the sheet's atoms in their places, from the free atom (positive where it binds), in eV", "methods_and_checks": ["Plane-wave PAW DFT in our DFT code, on a neutral, free-standing sheet. r²SCAN+rVV10 (in TaS₂ and NbS₂, rev-vdW-DF2) relaxed the minima and paths, which the learned potential PET-MAD-S 1.6 proposed, and the other functionals are single points at its structures. The barriers are unchecked, as we found no measured one for a metal's passage through a known opening. Against related measurements, mostly on supported sheets or bulk crystals, r²SCAN+rVV10 missed two of our marks. Taking a top under the free atom's energy plus 0.3 eV as passable, it gave 4 of 5 reported outcomes (3 of them inferred with DFT's help), but not the only one that was blocked, Au at bilayer silica. For K on graphene it gave a binding 46% (0.46 eV) stronger, and a height just over 7% lower, than those on graphite, against marks of 25% and 7%. It met our marks on 6 bond lengths in graphene's holes (1.2% off on average; 4 are EXAFS fits of N-doped carbon powders) and on adatoms' sites and magnetism (5 of 6 right, but not Co's site). The search can miss a lower path or minimum. A second one, with other random starts and twice the effort, moved 5 of 58 random cases' barriers by over 0.1 eV: one down by 0.4 eV (53%), and four up by 8 to 14%. Another learned potential led DFT to a barrier over 0.1 eV lower in 2 of 27 (by 4 to 5%), and to such a deeper minimum in 1 of 28 (by 7% of its binding). Cells about twice as large moved 10 barriers by 0.05 eV on average (1.5% of their mean, but 45% of the smallest), and their binding energies by up to 7%, though the cases that depend most on the k-mesh weren't among them. In 4 cases VASP, on the same structures, differed by up to 0.02 eV in the barrier (at most 8%) and up to 0.13 eV in the binding energy (29% of that one)."], "members": [{"member": "Li", "note": "The path crosses the sheet about 3.7 Å from the defect's middle, and so beside the opening.", "r²SCAN+rVV10": 2.22, "HSE06+rVV10": 2.31, "rev-vdW-DF2": 2.05, "RPBE": 1.8}, {"member": "Na", "r²SCAN+rVV10": 1.97, "HSE06+rVV10": 2.0, "rev-vdW-DF2": 1.67, "RPBE": 1.41}, {"member": "Mg", "r²SCAN+rVV10": 1.07, "HSE06+rVV10": 1.16, "rev-vdW-DF2": 0.66, "RPBE": 0.29}, {"member": "Al", "r²SCAN+rVV10": 2.29, "HSE06+rVV10": 2.49, "rev-vdW-DF2": 1.89, "RPBE": 1.47}, {"member": "K", "note": "The top is a crossing of two electronic states, and not a smooth saddle. Other functionals would put that crossing elsewhere, so their single points there are probably too low.", "r²SCAN+rVV10": 2.4, "HSE06+rVV10": 2.41, "rev-vdW-DF2": 2.06, "RPBE": 1.66}, {"member": "Ca", "r²SCAN+rVV10": 3.18, "HSE06+rVV10": 3.05, "rev-vdW-DF2": 2.7, "RPBE": 2.12}, {"member": "Sc", "r²SCAN+rVV10": 4.28, "HSE06+rVV10": 4.15, "rev-vdW-DF2": 4.07, "RPBE": 3.4}, {"member": "Ti", "r²SCAN+rVV10": 4.36, "HSE06+rVV10": 4.32, "rev-vdW-DF2": 4.75, "RPBE": 3.98}, {"member": "V", "r²SCAN+rVV10": 3.46, "HSE06+rVV10": 3.22, "rev-vdW-DF2": 3.81, "RPBE": 3.06}, {"member": "Cr", "note": "The top is a crossing of two electronic states, and not a smooth saddle. Other functionals would put that crossing elsewhere, so their single points there are probably too low.", "r²SCAN+rVV10": 2.33, "HSE06+rVV10": 2.38, "rev-vdW-DF2": 2.35, "RPBE": 1.77}, {"member": "Mn", "r²SCAN+rVV10": 2.77, "HSE06+rVV10": 2.43, "rev-vdW-DF2": 2.8, "RPBE": 2.22}, {"member": "Fe", "r²SCAN+rVV10": 3.44, "HSE06+rVV10": 2.86, "rev-vdW-DF2": 3.51, "RPBE": 2.79}, {"member": "Co", "r²SCAN+rVV10": 3.37, "HSE06+rVV10": 2.77, "rev-vdW-DF2": 3.6, "RPBE": 2.81}, {"member": "Ni", "r²SCAN+rVV10": 3.95, "HSE06+rVV10": 3.21, "rev-vdW-DF2": 4.15, "RPBE": 3.35}, {"member": "Cu", "r²SCAN+rVV10": 2.94, "HSE06+rVV10": 2.68, "rev-vdW-DF2": 2.51, "RPBE": 1.9}, {"member": "Zn", "r²SCAN+rVV10": 0.33, "HSE06+rVV10": 0.36, "rev-vdW-DF2": -0.16, "RPBE": -0.63}, {"member": "Ga", "r²SCAN+rVV10": 2.21, "HSE06+rVV10": 2.38, "rev-vdW-DF2": 2.11, "RPBE": 1.51}, {"member": "Nb", "r²SCAN+rVV10": 5.0, "HSE06+rVV10": 5.26, "rev-vdW-DF2": 5.44, "RPBE": 4.37}, {"member": "Mo", "r²SCAN+rVV10": 3.35, "HSE06+rVV10": 3.49, "rev-vdW-DF2": 4.14, "RPBE": 2.91}, {"member": "Ru", "r²SCAN+rVV10": 4.67, "HSE06+rVV10": 4.48, "rev-vdW-DF2": 4.83, "RPBE": 3.81}, {"member": "Pd", "r²SCAN+rVV10": 4.31, "HSE06+rVV10": 3.93, "rev-vdW-DF2": 3.95, "RPBE": 3.04}, {"member": "Ag", "r²SCAN+rVV10": 2.24, "HSE06+rVV10": 2.24, "rev-vdW-DF2": 1.86, "RPBE": 1.09}, {"member": "Cd", "r²SCAN+rVV10": 0.36, "HSE06+rVV10": 0.38, "rev-vdW-DF2": 0.25, "RPBE": -0.18}, {"member": "In", "note": "The program couldn't confirm that the top is a first-order saddle.", "r²SCAN+rVV10": 2.22, "HSE06+rVV10": 2.4, "rev-vdW-DF2": 2.07, "RPBE": 1.4}, {"member": "Sn", "r²SCAN+rVV10": 2.86, "HSE06+rVV10": 3.16, "rev-vdW-DF2": 2.83, "RPBE": 1.99}, {"member": "Sb", "r²SCAN+rVV10": 2.75, "HSE06+rVV10": 3.18, "rev-vdW-DF2": 2.84, "RPBE": 1.89}, {"member": "Cs", "r²SCAN+rVV10": 2.67, "HSE06+rVV10": 2.71, "rev-vdW-DF2": 2.3, "RPBE": 1.76}, {"member": "Hf", "r²SCAN+rVV10": 5.8, "HSE06+rVV10": 6.03, "rev-vdW-DF2": 5.54, "RPBE": 4.68}, {"member": "Ta", "r²SCAN+rVV10": 6.03, "HSE06+rVV10": 6.23, "rev-vdW-DF2": 5.98, "RPBE": 5.01}, {"member": "W", "r²SCAN+rVV10": 5.01, "HSE06+rVV10": 5.21, "rev-vdW-DF2": 5.54, "RPBE": 4.26}, {"member": "Re", "r²SCAN+rVV10": 4.57, "HSE06+rVV10": 4.38, "rev-vdW-DF2": 4.68, "RPBE": 3.5}, {"member": "Ir", "r²SCAN+rVV10": 5.41, "HSE06+rVV10": 5.37, "rev-vdW-DF2": 5.63, "RPBE": 4.45}, {"member": "Pt", "note": "At the top an electronic state lies 0.10 eV under the one that the band followed. Its energy is given, though the structure isn't that state's own saddle.", "r²SCAN+rVV10": 5.56, "HSE06+rVV10": 5.43, "rev-vdW-DF2": 5.45, "RPBE": 4.38}, {"member": "Au", "r²SCAN+rVV10": 2.87, "HSE06+rVV10": 2.84, "rev-vdW-DF2": 2.5, "RPBE": 1.55}, {"member": "Pb", "r²SCAN+rVV10": 2.7, "HSE06+rVV10": 3.01, "rev-vdW-DF2": 2.7, "RPBE": 1.81}, {"member": "Bi", "r²SCAN+rVV10": 2.29, "HSE06+rVV10": 2.79, "rev-vdW-DF2": 2.47, "RPBE": 1.48}], "agreement": {"margin": 0.1, "all methods": {"on_each_member's_sign": {"agree": 34, "disagree": 2}, "on_each_pair's_order": {"agree": 505, "disagree": 43, "too_close_to_tell": 82}}, "HSE06+rVV10 against r²SCAN+rVV10": {"on_each_member's_sign": {"agree": 36, "disagree": 0}, "on_each_pair's_order": {"agree": 540, "disagree": 19, "too_close_to_tell": 71}, "mean_difference": -0.015, "mean_absolute_difference_as_percent_of_the_mean_size": 6.4, "mean_absolute_difference_in_changes_between_members_as_percent_of_their_mean_size": 19.3}, "rev-vdW-DF2 against r²SCAN+rVV10": {"on_each_member's_sign": {"agree": 35, "disagree": 1}, "on_each_pair's_order": {"agree": 555, "disagree": 13, "too_close_to_tell": 62}, "mean_difference": -0.0475, "mean_absolute_difference_as_percent_of_the_mean_size": 8.0, "mean_absolute_difference_in_changes_between_members_as_percent_of_their_mean_size": 22.2}, "RPBE against r²SCAN+rVV10": {"on_each_member's_sign": {"agree": 34, "disagree": 2}, "on_each_pair's_order": {"agree": 552, "disagree": 12, "too_close_to_tell": 66}, "mean_difference": -0.809, "mean_absolute_difference_as_percent_of_the_mean_size": 24.8, "mean_absolute_difference_in_changes_between_members_as_percent_of_their_mean_size": 18.1}}}]}